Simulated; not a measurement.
{"title": "Selective deposition: Hf(NO₃)₄ [tetrakis(nitrato)hafnium] on a layer of the inhibitor AcOH [acetic acid] on amorphous SiO₂ with 4.1 OH per nm²", "layer": {"each_molecule_binds_by": "AcOH + OH* → C₂H₃O₂* + H₂O", "molecules_in_the_full_cell": 5, "molecules_per_nm2": 3.4, "note": "The layer is taken as given here, whether or not it would form and last at a process's temperature."}, "notation": "A star marks what is bound to the surface, and an inhibitor's group is written as its formula in square brackets.", "series": [{"series": "Selective deposition: Hf(NO₃)₄ [tetrakis(nitrato)hafnium] on a layer of AcOH [acetic acid] on each surface", "what_changes": "the surface"}, {"series": "Selective deposition: each precursor on a layer of AcOH [acetic acid] on amorphous SiO₂ with 4.1 OH per nm²", "what_changes": "the precursor"}, {"series": "Selective deposition: Hf(NO₃)₄ [tetrakis(nitrato)hafnium] on a layer of each inhibitor on amorphous SiO₂ with 4.1 OH per nm²", "what_changes": "the inhibitor"}], "method": {"slab": "The slab was cut from a glass that the learned potential PET-MAD-S 1.6 quenched from the melt, and that r²SCAN+rVV10 relaxed to zero stress. Its lower part is held, and the cut bonds there are capped with H or OH. That potential chose which silanols to condense, and annealed the top, and r²SCAN+rVV10 then chose among several forms. Learned potentials proposed the layer's packing. For this record DFT relaxed all but the 34 held atoms of the slab's 126 (Si₂₉C₁₀H₂₂O₆₅), in a periodic cell of 12.05 by 12.04 Å at 91° (1.45 nm²) that is 30 Å high. Those atoms and that height are the full layer's.", "dft": "Plane-wave PAW DFT, with a cutoff of 540 eV (around which the plane waves fade out), the Γ point alone, Gaussian smearing of 0.01 eV and a dipole correction. Each gas is one molecule in a box, at the same cutoff. Structures were converged on r²SCAN+rVV10's own forces, to 0.05 eV/Å, or at worst 0.1, unless a doubt says otherwise, by our optimiser, in which a learned potential only chooses the next point. Each energy is then a single point with a search for lower electronic states, magnetic ones included. The values in HSE06-D3(BJ), optB88-vdW, rev-vdW-DF2 and ωB97M-V are such single points on r²SCAN+rVV10's structures, and not those methods' own minima or saddles.", "search": "The structures were proposed by the potential PET-MAD (PET-MAD-S 1.6, learned from r²SCAN without spin), with D3(BJ) added. For binding, the whole precursor was dropped on the layer from up to 32 starts, and the lowest were briefly annealed with the layer. A reaction's own start counts as bound too, unless the potential's way in to it has a hump that would hinder it. A lower start behind such a hump is noted, or listed as a reaction if it binds by over 1.8 eV. Each search's energies count from the lowest, in DFT, of a few forms of the layer alone, among them any lower one that it had itself made. These reactions were searched, unless a note says otherwise: the sort that is fastest on the clean face and up to two others, at the roomiest places that the layer leaves, and the likeliest of a few sorts of attack on the inhibitor. For each, the precursor was lowered into the layer from up to 32 starts, held with its bonds half made, and annealed. The lowest structures were climbed to saddles, or scanned along those bonds. Where the top was low, the precursor was also drawn back out by stages, to look for a higher point on its way in. DFT then converged the best path's top and its products, but didn't follow the path between them. A saddle has a negative curvature in DFT along the reacting bonds, and may have soft unstable motions besides. Where none was reached, the top is a structure that springs held, without the springs' energy, which can lie above or below the true saddle. Where the way in has a top too, the values are for the one whose free energy at 500 K is estimated to be higher, and each rate takes whichever is higher by its own method and temperature. A second learned potential also annealed some of the best structures, and its structure is used where DFT found that clearly lower. A lower pose or path, or another reaction altogether, may exist.", "states": "All of these are r²SCAN+rVV10's, unless a key names another method. An atom's number is its place in the cell, and a bonded neighbour is any atom within about 1.3 times the sum of the covalent radii, which at a saddle can be a mere contact. Energies count from the surface before the step, with any arriving gas far away. A slab's gap and edges are those of the whole thin slab at its k-points, surface states and underside included, so they aren't the material's own. The dipole is the whole cell's, and is positive where its positive end is on top. The room above a site is the mean distance to the inhibitors' nearest heavy atom from points 1.5, 3 and 4.5 Å above it, each counted up to 6 Å. Positions are those of the precursor and the atoms that hold it, with the vacuum along +z.", "rates": "Rates are by transition-state theory, from each named method's energies on r²SCAN+rVV10's structures, with a value for each temperature. The spread is the range of the methods' logarithms. rev-vdW-DF2 and optB88-vdW are close kin, so their agreement shows little. Gases are ideal, with their translation, rigid rotation, symmetry number and spin. Calculated vibrations are r²SCAN+rVV10's harmonic ones, of the whole molecule and of the surface's light atoms that it engages. A small imaginary one counts as real, and any under 50 cm⁻¹ is raised to that. Estimated vibrations come from a rule of ours, which turns a gas's rigid motions into soft vibrations and is fitted to calculated ones, so their prefactors are only typical ones. On 919 calculated states, most of them outside that fit, it misses the free energy's thermal part by 12% on average (about 13-fold in a rate at 280 °C), and by far more with bulky ligands, so it's shifted to match a like calculated state where there is one. For a bulky precursor that is bonded or reacting on an insulator's layer, that shift instead comes from fits of ours to how tightly its structure is held, made on about 4,000 calculated states. With each face left out in turn, they miss those states' thermal part by 5% on average (about threefold in a rate at 250 °C). They're less sure in the most crowded states, and at a top that is no saddle. Every site is taken to cover 0.2 nm², to match the calculated one, to ignore its neighbours and to trap each molecule that strikes it while it's empty. Desorption follows from that by detailed balance. “At once” marks a constant over kT/h, about 10¹³ s⁻¹, where this theory fails and no spread is given. A reaction's rate is how fast an unreacted site is converted for good, if that were its only reaction. A product can fall back until its by-product leaves, or until a further step uses it up, which is assumed to take a second. Only the time that a site spends unreacted is counted, so a rate can exceed that step's. The rate includes the wait for a molecule, so it can't exceed the collisions, and methods that all reach that limit may still differ on the barrier. Tunnelling, other conformers and a weakly bound molecule's free gliding are left out, so the spread isn't the whole error. These are single steps on an ideal face, and not rates of growth."}, "known_errors": ["This method's transition states missed our check against measurements: r²SCAN+rVV10 put 18 of 19, mostly of small molecules on silicon and metals, lower against the gas than experiments do, and was off by 0.38 eV on average (76% of their mean size, or 3.7 decades in a rate at 250 °C), and rev-vdW-DF2 by 0.30 eV (59%). A second check judged r²SCAN+rVV10's mean errors by pass marks that we fixed beforehand. Its measurements are mostly of small molecules, and its desorptions mostly of weakly bound ones, near 200 K. The 55 free-energy barriers to desorption from metals were 22% off, mostly too high, which passes, but is no better than guessing one value for all (rev-vdW-DF2 was 30% off, mostly too low, and misses). Without Au and Ag r²SCAN+rVV10's error is 32%, which would miss. The 31 on bare oxides and graphite were 18% off, which passes (rev-vdW-DF2 was 29% off, and misses). The 20 prefactors of desorption were 1.5 decades off, mostly too high, which only just passes, but is no better than guessing one value for all. The 16 free-energy barriers to a first reaction on metals were 26% off, mostly too low, which misses (rev-vdW-DF2 was 26% off, mostly too low, and misses). The 14 free-energy barriers to a layer's decomposition on metals were 51% off, mostly too high, which misses, and is no better than guessing one value for all (rev-vdW-DF2 was 50% off, and misses). The worst was four times too high, in a perfect layer that left its fragments no free site, and 3 more layers gave no value. The 10 chances that a precursor reacts at a collision were 4.2 decades off, too high in 8, which misses, and is no better than guessing one value for all (rev-vdW-DF2 was 4.0 decades off, too high in 8, and misses). About half of those references are our estimates from the dose that saturates a face, whereas the calculation is for its best site. The 12 chances that H₂ or CH₄ reacts at a collision with a metal were 1.6 decades off, too high in 12, which passes (rev-vdW-DF2 was 1.0 decades off, too high in 10, and passes). The 43 full layers' densities were 27% off, which misses. On metals the outcome was right for 42 of 43 molecules that react on heating, and 18 of 27 that leave whole, which misses. Another 5 of its slowest cases hadn't ended. No rate was checked for a precursor of Mo, Ru or Hf, on a native oxide, or for any precursor on a layer.", "The layer is one packing in a small periodic cell, on an ideal slab, and a missing molecule repeats in every cell. A real layer has a range of gaps, and boundaries and dirt, and can spread aside to make room. A co-reactant can also change it, as by hydrolysing a silane's remaining ligands. So these numbers don't say whether a real film grows. No barrier in a layer has been checked against a measurement.", "Forty cases on layers were searched again, from another seed and with twice the effort. In r²SCAN+rVV10, 76 bound states moved by 0.06 eV on average (5% of the binding), and three were lower by 0.2 to 0.9 eV. 126 reactions' tops moved by 0.15 eV (13% of their mean distance from the gas's level): 12 were lower by 0.2 to 1.3 eV, and 14 higher by 0.2 to 1.0. So the fastest rate at 250 °C moved over a hundredfold on 17 of 75 faces. Both searches share their potentials and their rules for sites, and can miss the same path.", "Outside the rates, energies are electronic ones, extrapolated to no smearing, with no zero-point, thermal or entropy terms and no spin–orbit coupling. They hold for this slab and coverage, and the slab's size wasn't varied for this case.", "These are calculated steps on ideal slabs, and no forecast of whether or where a film grows, even where the methods agree. A rule that we built on such steps called 22 of 50 published cases of selective deposition rightly (44%), where always saying “no selectivity” gets 25.", "The SiO₂ slab isn't in its lowest form. The values here count from the slab as it was prepared, unless they say otherwise."], "doubts": ["This is one patch of 1.5 nm² of one glass, whose sites differ from each other and from other patches'. It has strained small rings, and hollows about 5 Å deep."], "on_the_full_layer": {"the_layer_alone": {"room_above_the_roomiest_site_Å": 3.6, "gap_eV": {"r²SCAN+rVV10": 5.3, "HSE06-D3(BJ)": 6.63}, "band_edges_from_the_vacuum_eV": {"r²SCAN+rVV10": {"highest_filled": -6.75, "lowest_empty": -1.45}, "HSE06-D3(BJ)": {"highest_filled": -7.69, "lowest_empty": -1.06}}, "dipole_e_Å": -0.03}, "binding": {"value": {"quantity": "adsorption energy of the whole precursor, which is negative where it binds", "eV": {"r²SCAN+rVV10": -1.52, "HSE06-D3(BJ)": -1.32, "optB88-vdW": -1.59, "rev-vdW-DF2": -1.26, "ωB97M-V": -1.55}, "agreement": "The slab's 5 methods with dispersion agree on the sign, and span 0.33 eV, or 22% of r²SCAN+rVV10's value."}, "held_by": "bonding of its Hf to an inhibitor's O", "shortest_distances_Å": {"its Hf to an inhibitor's O": 2.16}, "height_of_its_Hf_above_the_undisturbed_layer's_highest_heavy_atom_Å": 0.5, "bader_charge_of_the_bound_molecule_e": -0.12}, "reactions": [{"sort": "exchange of its NO₃ with the face's O–H", "equation": "O–H* + Hf(NO₃)₄ → O–Hf(NO₃)₃* + HNO₃"}, {"sort": "an attack at the O that anchors the inhibitor, with a ligand going to the face's Si", "equation": "[C₂H₃O₂]* + Hf(NO₃)₄ → NO₃* + [C₂H₃O₂]Hf(NO₃)₃", "outcome": "DFT converged a saddle. On the way in between the inhibitors, the potential found no hump that lay above both its own top of the reaction and a level 1.1 eV under the gas.", "doubts": ["Some of these results are doubtful; see the notes after them."], "values": [{"quantity": "energy of the saddle, from the layer and the gas apart", "eV": {"r²SCAN+rVV10": 0.32, "HSE06-D3(BJ)": 0.68, "optB88-vdW": 0.15, "rev-vdW-DF2": 0.61, "ωB97M-V": 0.27}, "agreement": "The slab's 5 methods with dispersion agree on the sign, and span 0.53 eV, or 166% of r²SCAN+rVV10's value."}, {"quantity": "barrier, from the bound precursor to the saddle", "eV": {"r²SCAN+rVV10": 1.85, "HSE06-D3(BJ)": 1.99, "optB88-vdW": 1.74, "rev-vdW-DF2": 1.87, "ωB97M-V": 1.81}, "agreement": "The slab's 5 methods with dispersion span 0.25 eV, or 14% of r²SCAN+rVV10's value."}, {"quantity": "reaction energy with all the products on the surface, from the layer and the gas apart", "eV": {"r²SCAN+rVV10": -0.93, "HSE06-D3(BJ)": -0.69, "optB88-vdW": -1.06, "rev-vdW-DF2": -0.69, "ωB97M-V": -0.89}, "agreement": "The slab's 5 methods with dispersion agree on the sign, and span 0.37 eV, or 40% of r²SCAN+rVV10's value."}, {"quantity": "reaction energy with its last product in the gas, from the layer and the gas apart", "eV": {"r²SCAN+rVV10": 0.12, "HSE06-D3(BJ)": 0.25, "optB88-vdW": 0.22, "rev-vdW-DF2": 0.18, "ωB97M-V": 0.19}, "agreement": "The slab's 5 methods with dispersion agree on the sign, and span 0.13 eV, or 108% of r²SCAN+rVV10's value."}], "states": [{"state": "the reaction's top", "energy_eV": 0.32, "lengths_Å": {"Hf127–O94": 2.27, "O128–Si72": 1.96, "Hf127–O128": 2.36, "Hf127–O131": 3.21, "O94–Si72": 1.88}, "height_of_its_Hf_above_the_undisturbed_layer's_highest_heavy_atom_Å": -1.6, "bonded_neighbours_Å": {"Si72": "O90 1.60, O60 1.65, O70 1.66, O94 1.88, O128 1.96", "O94": "C93 1.33, Si72 1.88, Hf127 2.27", "Hf127": "9 O at 2.18 to 2.36, N133 2.63, N141 2.66, N137 2.68, C93 2.65", "O128": "N129 1.42, Si72 1.96, Hf127 2.36", "O131": "N129 1.20"}, "bader_charges_e": {"Si72": 3.33, "O94": -1.36, "Hf127": 2.72, "O128": -0.88, "O131": -0.45}, "gap_eV": {"r²SCAN+rVV10": 3.49, "HSE06-D3(BJ)": 4.88}, "dipole_e_Å": -0.49}, {"state": "the products on the surface", "energy_eV": -0.93, "lengths_Å": {"Hf127–O94": 2.19, "O128–Si72": 1.68, "Hf127–O128": 5.08, "Hf127–O131": 4.25, "O94–Si72": 4.39}, "height_of_its_Hf_above_the_undisturbed_layer's_highest_heavy_atom_Å": -0.5, "bonded_neighbours_Å": {"Si72": "O90 1.60, O60 1.61, O70 1.63, O128 1.68", "O94": "C93 1.27, Hf127 2.19", "Hf127": "9 O at 2.18 to 2.26, C93 2.57, N141 2.67, N137 2.69, N133 2.69", "O128": "N129 1.41, Si72 1.68", "O131": "N129 1.19"}, "bader_charges_e": {"Si72": 3.33, "O94": -1.22, "Hf127": 2.72, "O128": -0.95, "O131": -0.38}, "gap_eV": {"r²SCAN+rVV10": 3.89, "HSE06-D3(BJ)": 5.37}, "dipole_e_Å": -0.87}, {"state": "the surface without what leaves", "energy_eV": 0.12, "lengths_Å": {"O128–Si72": 1.7}, "bonded_neighbours_Å": {"Si72": "O90 1.60, O60 1.60, O70 1.63, O128 1.70", "O128": "N129 1.39, Si72 1.70", "O131": "N129 1.19"}, "bader_charges_e": {"Si72": 3.34, "O128": -0.92, "O131": -0.41}, "gap_eV": {"r²SCAN+rVV10": 3.93, "HSE06-D3(BJ)": 5.37}, "dipole_e_Å": 0.12}], "notes_on_the_results": {"doubts": ["Its saddle is so flat that the precursor's and the reacting atoms' vibrations show no unstable mode, so it may be only a shoulder.", "The surface without what leaves was built afresh from the undisturbed layer, which gave a lower form than the search's own. No path to that form was searched."]}}], "rates": {"celsius": [150, 250, 350], "gas_pressure_Pa": 10, "log10_collisions_with_a_site_per_second": [4.1, 4.0, 4.0], "the_whole_molecule": {"vibrations": "estimated", "entropy_of_adsorption_J_per_mol_K_at_250_C_and_1_bar": -213, "desorption": {"log10_prefactor_per_second_at_250_C": 18.9, "arrhenius_activation_energy_eV_at_250_C": {"r²SCAN+rVV10": 1.4, "rev-vdW-DF2": 1.14, "optB88-vdW": 1.47, "HSE06-D3(BJ)": 1.2, "ωB97M-V": 1.43}, "log10_rate_constant_per_second": {"r²SCAN+rVV10": [2.2, 5.4, 7.6], "rev-vdW-DF2": [5.3, 8.0, 9.7], "optB88-vdW": [1.4, 4.8, 7.1], "HSE06-D3(BJ)": [4.6, 7.4, 9.2], "ωB97M-V": [1.9, 5.2, 7.4], "spread": [3.9, 3.2, 2.6]}}, "log10_share_of_sites_taken_if_it_did_not_react": {"r²SCAN+rVV10": [0.0, -1.4, -3.6], "rev-vdW-DF2": [-1.3, -3.9, -5.7], "optB88-vdW": [0.0, -0.8, -3.1], "HSE06-D3(BJ)": [-0.7, -3.3, -5.2], "ωB97M-V": [0.0, -1.2, -3.4], "spread": [1.3, 3.1, 2.6]}}, "reactions": [{"equation": "O–H* + Hf(NO₃)₄ → O–Hf(NO₃)₃* + HNO₃"}, {"equation": "[C₂H₃O₂]* + Hf(NO₃)₄ → NO₃* + [C₂H₃O₂]Hf(NO₃)₃, where the inhibitor's group is in square brackets", "vibrations": "estimated", "over_its_transition_state_from_the_bound_molecule": {"log10_prefactor_per_second_at_250_C": 11.5, "log10_rate_constant_per_second": {"r²SCAN+rVV10": [-10.3, -6.1, -3.3], "rev-vdW-DF2": [-10.6, -6.4, -3.5], "optB88-vdW": [-9.0, -5.1, -2.4], "HSE06-D3(BJ)": [-12.1, -7.6, -4.5], "ωB97M-V": [-9.9, -5.8, -3.0], "spread": [3.1, 2.5, 2.1]}}, "log10_rate_per_site_per_second_if_it_were_the_only_reaction": {"r²SCAN+rVV10": [-10.3, -7.5, -6.8], "rev-vdW-DF2": [-11.9, -10.3, -9.2], "optB88-vdW": [-9.0, -5.9, -5.5], "HSE06-D3(BJ)": [-12.7, -10.9, -9.7], "ωB97M-V": [-9.9, -7.0, -6.4], "spread": [3.7, 5.0, 4.2]}}]}}, "on_the_layer_with_one_molecule_missing": {"the_layer_alone": {"room_above_the_roomiest_site_Å": 5.2, "gap_eV": {"r²SCAN+rVV10": 5.16, "HSE06-D3(BJ)": 6.57}, "band_edges_from_the_vacuum_eV": {"r²SCAN+rVV10": {"highest_filled": -7.01, "lowest_empty": -1.85}, "HSE06-D3(BJ)": {"highest_filled": -7.95, "lowest_empty": -1.38}}, "dipole_e_Å": -0.27}, "binding": {"value": {"quantity": "adsorption energy of the whole precursor, which is negative where it binds", "eV": {"r²SCAN+rVV10": -1.49, "HSE06-D3(BJ)": -1.24, "optB88-vdW": -1.5, "rev-vdW-DF2": -1.21, "ωB97M-V": -1.5}, "agreement": "The slab's 5 methods with dispersion agree on the sign, and span 0.29 eV, or 19% of r²SCAN+rVV10's value."}, "held_by": "bonding of its Hf to an inhibitor's O and hydrogen bonding of its O to the face's H", "shortest_distances_Å": {"its O to the face's H": 2.22, "its Hf to an inhibitor's O": 2.19}, "height_of_its_Hf_above_the_undisturbed_layer's_highest_heavy_atom_Å": 0.6, "bader_charge_of_the_bound_molecule_e": -0.12}, "reactions": [{"sort": "exchange of its NO₃ with the face's O–H", "equation": "O–H* + Hf(NO₃)₄ → O–Hf(NO₃)₃* + HNO₃", "outcome": "DFT converged a saddle, which in the learned potential leads from the whole precursor to the products. On the way in between the inhibitors, the potential found no hump that lay above both its own top of the reaction and a level 1.1 eV under the gas.", "values": [{"quantity": "energy of the saddle, from the layer and the gas apart", "eV": {"r²SCAN+rVV10": -0.63, "HSE06-D3(BJ)": -0.48, "optB88-vdW": -0.79, "rev-vdW-DF2": -0.4, "ωB97M-V": -0.59}, "agreement": "The slab's 5 methods with dispersion agree on the sign, and span 0.39 eV, or 62% of r²SCAN+rVV10's value."}, {"quantity": "barrier, from the bound precursor to the saddle", "eV": {"r²SCAN+rVV10": 0.86, "HSE06-D3(BJ)": 0.76, "optB88-vdW": 0.71, "rev-vdW-DF2": 0.81, "ωB97M-V": 0.91}, "agreement": "The slab's 5 methods with dispersion span 0.20 eV, or 23% of r²SCAN+rVV10's value."}, {"quantity": "that top less the same reaction's on the clean face, each from its own reactants apart, in its own cell and at its own best site, which needn't be the same one", "eV": {"r²SCAN+rVV10": -0.13, "HSE06-D3(BJ)": -0.13, "optB88-vdW": -0.27, "rev-vdW-DF2": -0.15, "ωB97M-V": -0.03}, "agreement": "The slab's 5 methods with dispersion agree on the sign, and span 0.24 eV, or 185% of r²SCAN+rVV10's value."}, {"quantity": "reaction energy with all the products on the surface, from the layer and the gas apart", "eV": {"r²SCAN+rVV10": -0.66, "HSE06-D3(BJ)": -0.52, "optB88-vdW": -0.83, "rev-vdW-DF2": -0.43, "ωB97M-V": -0.67}, "agreement": "The slab's 5 methods with dispersion agree on the sign, and span 0.40 eV, or 61% of r²SCAN+rVV10's value."}, {"quantity": "reaction energy with its last product in the gas, from the layer and the gas apart", "eV": {"r²SCAN+rVV10": -0.03, "HSE06-D3(BJ)": -0.17, "optB88-vdW": -0.29, "rev-vdW-DF2": -0.04, "ωB97M-V": -0.06}, "agreement": "The slab's 5 methods with dispersion agree on the sign, and span 0.26 eV."}], "states": [{"state": "the reaction's top", "energy_eV": -0.63, "lengths_Å": {"H91–O127": 1.2, "Hf122–O90": 2.12, "O90–H91": 1.21, "Hf122–O127": 3.27, "Hf122–O130": 2.16}, "height_of_its_Hf_above_the_undisturbed_layer's_highest_heavy_atom_Å": -1.3, "bonded_neighbours_Å": {"O90": "H91 1.21, Si71 1.65, Hf122 2.12", "H91": "O127 1.20, O90 1.21", "Hf122": "8 O at 2.12 to 2.23, N132 2.63, N136 2.64, N124 2.65", "O127": "H91 1.20, N128 1.29"}, "bader_charges_e": {"O90": -1.49, "H91": 0.64, "Hf122": 2.73, "O127": -0.59}, "gap_eV": {"r²SCAN+rVV10": 2.88, "HSE06-D3(BJ)": 4.29}, "dipole_e_Å": -0.56}, {"state": "the products on the surface", "energy_eV": -0.66, "lengths_Å": {"H91–O127": 1.04, "Hf122–O90": 2.04, "O90–H91": 1.54, "Hf122–O127": 3.34, "Hf122–O130": 2.23}, "height_of_its_Hf_above_the_undisturbed_layer's_highest_heavy_atom_Å": -1.3, "bonded_neighbours_Å": {"O90": "Si71 1.63, Hf122 2.04", "H91": "O127 1.04", "Hf122": "8 O at 2.04 to 2.24, N132 2.63, N136 2.64, N124 2.66", "O127": "H91 1.04, N128 1.33"}, "bader_charges_e": {"O90": -1.5, "H91": 0.65, "Hf122": 2.72, "O127": -0.63}, "gap_eV": {"r²SCAN+rVV10": 2.79, "HSE06-D3(BJ)": 4.2}, "dipole_e_Å": -0.45}, {"state": "the surface without what leaves", "energy_eV": -0.03, "lengths_Å": {"Hf122–O90": 1.91}, "height_of_its_Hf_above_the_undisturbed_layer's_highest_heavy_atom_Å": -1.3, "bonded_neighbours_Å": {"O90": "Si71 1.62, Hf122 1.91", "Hf122": "O90 1.91, O134 2.16, O123 2.16, O138 2.16, O131 2.20, O135 2.21, O126 2.25, N132 2.63, N136 2.63, N124 2.64"}, "bader_charges_e": {"O90": -1.47, "Hf122": 2.71}, "gap_eV": {"r²SCAN+rVV10": 2.97, "HSE06-D3(BJ)": 4.38}, "dipole_e_Å": -0.46}], "positions_Å": {"the reaction's top": "Si71 10.21 0.74 14.50; O90 10.91 0.84 15.99; H91 10.10 0.88 16.89; Hf122 12.63 0.56 17.20; O123 13.76 0.98 19.07; N124 14.78 0.27 18.73; O125 15.77 0.15 19.37; O126 14.59 -0.32 17.58; O127 9.45 0.88 17.91; N128 10.15 1.54 18.77; O129 9.68 1.92 19.79; O130 11.38 1.78 18.47; O131 13.83 2.31 16.72; N132 14.19 1.89 15.55; O133 15.02 2.41 14.89; O134 13.56 0.80 15.22; O135 11.81 -0.97 18.52; N136 11.92 -1.94 17.66; O137 11.65 -3.06 17.92; O138 12.35 -1.53 16.52"}}, {"sort": "an attack at the O that anchors the inhibitor, with a ligand going to the face's Si", "equation": "[C₂H₃O₂]* + Hf(NO₃)₄ → NO₃* + [C₂H₃O₂]Hf(NO₃)₃", "outcome": "DFT converged a saddle, which in the learned potential leads from the whole precursor to the products. On the way in between the inhibitors, the potential found no hump that lay above both its own top of the reaction and a level 1.1 eV under the gas.", "values": [{"quantity": "energy of the saddle, from the layer and the gas apart", "eV": {"r²SCAN+rVV10": 0.53, "HSE06-D3(BJ)": 0.98, "optB88-vdW": 0.45, "rev-vdW-DF2": 0.86, "ωB97M-V": 0.5}, "agreement": "The slab's 5 methods with dispersion agree on the sign, and span 0.53 eV, or 100% of r²SCAN+rVV10's value."}, {"quantity": "barrier, from the bound precursor to the saddle", "eV": {"r²SCAN+rVV10": 2.02, "HSE06-D3(BJ)": 2.22, "optB88-vdW": 1.95, "rev-vdW-DF2": 2.07, "ωB97M-V": 1.99}, "agreement": "The slab's 5 methods with dispersion span 0.27 eV, or 13% of r²SCAN+rVV10's value."}, {"quantity": "reaction energy with all the products on the surface, from the layer and the gas apart", "eV": {"r²SCAN+rVV10": -0.53, "HSE06-D3(BJ)": -0.27, "optB88-vdW": -0.61, "rev-vdW-DF2": -0.26, "ωB97M-V": -0.53}, "agreement": "The slab's 5 methods with dispersion agree on the sign, and span 0.35 eV, or 66% of r²SCAN+rVV10's value."}, {"quantity": "reaction energy with its last product in the gas, from the layer and the gas apart", "eV": {"r²SCAN+rVV10": 0.08, "HSE06-D3(BJ)": 0.21, "optB88-vdW": 0.18, "rev-vdW-DF2": 0.12, "ωB97M-V": 0.14}, "agreement": "The slab's 5 methods with dispersion agree on the sign, and span 0.13 eV, about a value near zero."}], "states": [{"state": "the reaction's top", "energy_eV": 0.53, "lengths_Å": {"Hf122–O96": 2.38, "O123–Si72": 1.85, "Hf122–O123": 2.36, "Hf122–O126": 2.54, "O96–Si72": 2.14}, "height_of_its_Hf_above_the_undisturbed_layer's_highest_heavy_atom_Å": -1.1, "bonded_neighbours_Å": {"Si72": "O92 1.60, O60 1.63, O70 1.64, O123 1.85, O96 2.14", "O96": "C95 1.31, Si72 2.14, Hf122 2.38", "Hf122": "10 O at 2.20 to 2.54, N136 2.65, N128 2.67, N132 2.68, C95 2.69", "O123": "N124 1.38, Si72 1.85, Hf122 2.36", "O126": "N124 1.23, Hf122 2.54"}, "bader_charges_e": {"Si72": 3.33, "O96": -1.31, "Hf122": 2.71, "O123": -0.87, "O126": -0.5}, "gap_eV": {"r²SCAN+rVV10": 3.09, "HSE06-D3(BJ)": 4.52}, "dipole_e_Å": -0.6}, {"state": "the products on the surface", "energy_eV": -0.53, "lengths_Å": {"Hf122–O96": 2.16, "O123–Si72": 1.71, "Hf122–O123": 4.02, "Hf122–O126": 2.42, "O96–Si72": 3.98}, "height_of_its_Hf_above_the_undisturbed_layer's_highest_heavy_atom_Å": -0.6, "bonded_neighbours_Å": {"Si72": "O92 1.58, O70 1.61, O60 1.61, O123 1.71", "O96": "C95 1.28, Hf122 2.16", "Hf122": "9 O at 2.16 to 2.42, C95 2.58, N136 2.65, N128 2.66, N132 2.67", "O123": "N124 1.35, Si72 1.71", "O126": "N124 1.23, Hf122 2.42"}, "bader_charges_e": {"Si72": 3.34, "O96": -1.24, "Hf122": 2.71, "O123": -0.86, "O126": -0.52}, "gap_eV": {"r²SCAN+rVV10": 3.06, "HSE06-D3(BJ)": 4.46}, "dipole_e_Å": -1.01}, {"state": "the surface without what leaves", "energy_eV": 0.08, "lengths_Å": {"O123–Si72": 1.69}, "bonded_neighbours_Å": {"Si72": "O60 1.60, O92 1.61, O70 1.62, O123 1.69", "O123": "N124 1.39, Si72 1.69", "O126": "N124 1.19"}, "bader_charges_e": {"Si72": 3.34, "O123": -0.91, "O126": -0.4}, "gap_eV": {"r²SCAN+rVV10": 3.78, "HSE06-D3(BJ)": 5.22}, "dipole_e_Å": -0.1}]}], "rates": {"celsius": [150, 250, 350], "gas_pressure_Pa": 10, "log10_collisions_with_a_site_per_second": [4.1, 4.0, 4.0], "the_whole_molecule": {"vibrations": "estimated", "entropy_of_adsorption_J_per_mol_K_at_250_C_and_1_bar": -215, "desorption": {"log10_prefactor_per_second_at_250_C": 19.0, "arrhenius_activation_energy_eV_at_250_C": {"r²SCAN+rVV10": 1.37, "rev-vdW-DF2": 1.09, "optB88-vdW": 1.38, "HSE06-D3(BJ)": 1.12, "ωB97M-V": 1.38}, "log10_rate_constant_per_second": {"r²SCAN+rVV10": [2.7, 5.9, 8.0], "rev-vdW-DF2": [6.0, 8.6, 10.2], "optB88-vdW": [2.6, 5.8, 7.9], "HSE06-D3(BJ)": [5.6, 8.2, 9.9], "ωB97M-V": [2.6, 5.8, 7.9], "spread": [3.4, 2.8, 2.3]}}, "log10_share_of_sites_taken_if_it_did_not_react": {"r²SCAN+rVV10": [0.0, -1.8, -4.0], "rev-vdW-DF2": [-2.0, -4.5, -6.2], "optB88-vdW": [0.0, -1.7, -3.9], "HSE06-D3(BJ)": [-1.6, -4.2, -5.9], "ωB97M-V": [0.0, -1.8, -3.9], "spread": [2.0, 2.8, 2.3]}}, "reactions": [{"equation": "O–H* + Hf(NO₃)₄ → O–Hf(NO₃)₃* + HNO₃", "vibrations": "calculated and estimated", "over_its_transition_state_from_the_bound_molecule": {"log10_prefactor_per_second_at_250_C": 12.3, "arrhenius_activation_energy_eV_at_250_C": {"r²SCAN+rVV10": 0.76, "rev-vdW-DF2": 0.71, "optB88-vdW": 0.61, "HSE06-D3(BJ)": 0.66, "ωB97M-V": 0.8}, "log10_rate_constant_per_second": {"r²SCAN+rVV10": [3.3, 5.0, 6.2], "rev-vdW-DF2": [3.9, 5.5, 6.6], "optB88-vdW": [5.1, 6.5, 7.4], "HSE06-D3(BJ)": [4.4, 5.9, 7.0], "ωB97M-V": [2.7, 4.6, 5.8], "spread": [2.4, 1.9, 1.6]}}, "log10_reverse_rate_constant_per_second": {"r²SCAN+rVV10": ["at once", 12.9, 12.8], "rev-vdW-DF2": ["at once", 12.9, 12.8], "optB88-vdW": [12.9, 12.8, 12.7], "HSE06-D3(BJ)": [12.9, 12.8, 12.7], "ωB97M-V": [12.4, 12.4, 12.4], "spread": [null, 0.5, 0.4]}, "desorption_of_its_by_product": {"log10_rate_constant_per_second": {"r²SCAN+rVV10": [11.8, "at once", "at once"], "rev-vdW-DF2": ["at once", "at once", "at once"], "optB88-vdW": [12.9, "at once", "at once"], "HSE06-D3(BJ)": ["at once", "at once", "at once"], "ωB97M-V": [12.1, "at once", "at once"]}}, "log10_chance_that_a_colliding_molecule_reacts_before_it_leaves": {"r²SCAN+rVV10": [-0.7, -1.1, -1.8], "rev-vdW-DF2": [-2.3, -3.1, -3.6], "optB88-vdW": [0.0, -0.1, -0.6], "HSE06-D3(BJ)": [-1.2, -2.3, -3.0], "ωB97M-V": [-0.6, -1.3, -2.1], "spread": [2.3, 3.0, 3.0]}, "log10_rate_per_site_per_second_if_it_were_the_only_reaction": {"r²SCAN+rVV10": [2.0, 2.9, 2.2], "rev-vdW-DF2": [1.8, 1.0, 0.4], "optB88-vdW": [4.0, 4.0, 3.4], "HSE06-D3(BJ)": [2.9, 1.8, 1.0], "ωB97M-V": [2.2, 2.7, 1.9], "spread": [2.2, 3.0, 3.0]}}, {"equation": "[C₂H₃O₂]* + Hf(NO₃)₄ → NO₃* + [C₂H₃O₂]Hf(NO₃)₃, where the inhibitor's group is in square brackets", "vibrations": "estimated", "over_its_transition_state_from_the_bound_molecule": {"log10_prefactor_per_second_at_250_C": 11.2, "log10_rate_constant_per_second": {"r²SCAN+rVV10": [-12.8, -8.2, -5.1], "rev-vdW-DF2": [-13.3, -8.7, -5.5], "optB88-vdW": [-12.0, -7.5, -4.5], "HSE06-D3(BJ)": [-15.2, -10.1, -6.7], "ωB97M-V": [-12.4, -7.9, -4.9], "spread": [3.2, 2.6, 2.2]}}, "log10_rate_per_site_per_second_if_it_were_the_only_reaction": {"r²SCAN+rVV10": [-12.8, -10.0, -9.0], "rev-vdW-DF2": [-15.3, -13.2, -11.7], "optB88-vdW": [-12.0, -9.3, -8.4], "HSE06-D3(BJ)": [-16.7, -14.3, -12.6], "ωB97M-V": [-12.5, -9.7, -8.8], "spread": [4.7, 5.0, 4.2]}}]}}, "run_times": ["annealing of the layer with the learned potential PET-MAD and D3(BJ), 2 runs (121 to 126 atoms): 353 to 488 s each on 16 vCPUs (AMD EPYC).", "search for the precursor's poses on the layer with the learned potential PET-MAD and D3(BJ), 2 runs (138 to 143 atoms): 694 to 1,174 s each on 16 vCPUs (AMD EPYC, Intel Xeon).", "search for the precursor's reaction in the layer with the learned potential PET-MAD and D3(BJ), 4 runs (138 to 143 atoms): 1,991 to 5,525 s each on 16 vCPUs (AMD EPYC, Intel Xeon).", "r²SCAN+rVV10 relaxation of a molecule in the DFT code, with the learned potential PET-MAD choosing the steps, 3 runs (17 to 20 atoms): 43 to 85 s each on 16 vCPUs (AMD EPYC, Intel Xeon).", "r²SCAN+rVV10 single point of a molecule in the DFT code, with a search for lower electronic states, 3 runs (17 to 20 atoms): 43 to 87 s each on 16 vCPUs (AMD EPYC, Intel Xeon).", "r²SCAN+rVV10 relaxation, with the learned potential PET-MAD choosing the steps, 24 runs (118 to 143 atoms): 30 to 181 s each on 16 vCPUs (AMD EPYC, Intel Xeon).", "anneals by molecular dynamics, and relaxations with a learned potential, and not DFT, 6 runs (138 to 143 atoms): 141 to 223 s each on one shared H100.", "r²SCAN+rVV10 single point, with a search for lower electronic states, 17 runs (118 to 143 atoms): 59 to 517 s each on 16 vCPUs (AMD EPYC, Intel Xeon).", "r²SCAN+rVV10 search for a saddle in the DFT code, with the learned potential PET-MAD choosing the steps, 5 runs (138 to 143 atoms): 119 to 267 s each on 16 vCPUs (AMD EPYC, Intel Xeon).", "r²SCAN+rVV10 relaxation of a molecule in the DFT code, with the learned potential PET-MAD choosing the steps (5 atoms): 52 s on 8 vCPUs (Intel Xeon).", "r²SCAN+rVV10 single point of a molecule in the DFT code, with a search for lower electronic states (5 atoms): 59 s on 8 vCPUs (Intel Xeon).", "rev-vdW-DF2 single point, with a search for lower electronic states, 3 runs (121 to 126 atoms): 49 to 57 s each on 16 vCPUs (AMD EPYC).", "optB88-vdW single point, with a search for lower electronic states, 3 runs (121 to 126 atoms): 42 to 68 s each on 16 vCPUs (AMD EPYC).", "HSE06-D3(BJ) single point, with a search for lower electronic states, 2 runs (121 to 126 atoms): 17 to 22 s each on one H100.", "ωB97M-V single point, with a search for lower electronic states (126 atoms): 32 s on one H200.", "rev-vdW-DF2 single point of a molecule in the DFT code, with a search for lower electronic states, 3 runs (17 to 20 atoms): 25 to 74 s each on 16 vCPUs (AMD EPYC, Intel Xeon).", "optB88-vdW single point of a molecule in the DFT code, with a search for lower electronic states, 3 runs (17 to 20 atoms): 22 to 74 s each on 16 vCPUs (AMD EPYC, Intel Xeon).", "HSE06-D3(BJ) single point of a molecule in the DFT code, with a search for lower electronic states (17 atoms): 12 s on one H100.", "ωB97M-V single point of a molecule in the DFT code, with a search for lower electronic states (17 atoms): 20 s on one H100.", "rev-vdW-DF2 single point of a molecule in the DFT code, with a search for lower electronic states (5 atoms): 23 s on 8 vCPUs (Intel Xeon).", "optB88-vdW single point of a molecule in the DFT code, with a search for lower electronic states (5 atoms): 23 s on 8 vCPUs (Intel Xeon).", "HSE06-D3(BJ) single point of a molecule in the DFT code, with a search for lower electronic states (5 atoms): 75 s on 8 vCPUs (Intel Xeon).", "ωB97M-V single point of a molecule in the DFT code, with a search for lower electronic states (5 atoms): 240 s on 8 vCPUs (Intel Xeon).", "HSE06-D3(BJ) single point of a molecule in the DFT code, with a search for lower electronic states, 2 runs (20 atoms): 51 to 123 s each on 16 vCPUs (AMD EPYC, Intel Xeon).", "ωB97M-V single point of a molecule in the DFT code, with a search for lower electronic states, 2 runs (20 atoms): 145 to 240 s each on 16 vCPUs (AMD EPYC, Intel Xeon).", "rev-vdW-DF2 single points on 7 structures in the DFT code, with a search for lower electronic states, 2 runs (138 to 143 atoms): 367 to 1,136 s each on 16 vCPUs (AMD EPYC, Intel Xeon).", "optB88-vdW single points on 7 structures in the DFT code, with a search for lower electronic states, 2 runs (138 to 143 atoms): 529 to 959 s each on 16 vCPUs (AMD EPYC, Intel Xeon).", "HSE06-D3(BJ) single points on 7 structures in the DFT code, with a search for lower electronic states, 2 runs (138 to 143 atoms): 1,628 to 4,464 s each on 16 vCPUs (AMD EPYC, Intel Xeon).", "a run of the DFT code that needed more memory (143 atoms): 1,302 s on 16 vCPUs (Intel Xeon).", "ωB97M-V single points on 7 structures in the DFT code, with a search for lower electronic states (143 atoms): 14,176 s on 32 vCPUs (Intel Xeon).", "r²SCAN+rVV10 force constants by finite differences in the DFT code, 10 runs (17 to 143 atoms): 127 to 2,525 s each on 16 vCPUs (AMD EPYC, Intel Xeon).", "ωB97M-V single point, with a search for lower electronic states (121 atoms): 36 s on one H100.", "ωB97M-V single points on 7 structures in the DFT code, with a search for lower electronic states (138 atoms): 14,077 s on 16 vCPUs (Intel Xeon).", "HSE06-D3(BJ) single point, with a search for lower electronic states (123 atoms): 175 s on 16 vCPUs (AMD EPYC).", "ωB97M-V single point, with a search for lower electronic states (123 atoms): 648 s on 16 vCPUs (AMD EPYC)."]}